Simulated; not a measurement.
{"formula": "K3Sb(NO3)3F3", "space_group": "Cmc2_1", "property": "electronic permittivity and Born charges", "method": {"name": "HSE06 perturbation theory, with the ions held, on the structure from r²SCAN", "program": "dft", "known_error": "In our tests of HSE06 on 19 crystals without moments, the electronic permittivity was typically 2% from the measured one, and at worst 35% too low."}, "notes": ["The indices and the reflectance, at normal incidence, hold well below the gap and above the vibrations, and the polarisability is by Clausius and Mossotti's relation. A single permittivity is a mean over directions, and the single index and the reflectance follow from the mean electronic permittivity. The principal indices are listed lowest first, and the birefringence is their spread.", "Tensors have x along a and y in the plane of a and b, and a Born tensor is that of the atom at its site's listed position, with a row for each direction of the field. An element's sites are numbered in the structure's order.", "The values leave out spin–orbit coupling.", "The remaining notes are on the crystal's structure and ground state.", "The gap in r²SCAN is typically 20 to 30% too narrow, by our tests."], "caution": "Some of these results are doubtful; see the notes after them.", "structure": {"cell": {"a": 11.363, "b": 13.875, "c": 7.232}, "sites": [["K", "4a", 0, 0.0998, 0], ["K", "8b", 0.2074, 0.323, 0.2771], ["Sb", "4a", 0, 0.3658, 0.8442], ["N", "4a", 0, 0.2008, 0.4794], ["N", "8b", 0.2375, 0.0533, 0.2589], ["O", "4a", 0, 0.2188, 0.3091], ["O", "8b", 0.0955, 0.1935, 0.5641], ["O", "8b", 0.1493, 0.0003, 0.2518], ["O", "8b", 0.18, 0.4686, 0.8707], ["O", "8b", 0.2465, 0.1258, 0.1593], ["F", "4a", 0, 0.4214, 0.0904], ["F", "8b", 0.1148, 0.2724, 0.9477]], "relaxed_in": "r²SCAN", "starting_structure": "a calculated one from the Materials Project"}, "values": {"electronic_permittivity": 2.28, "refractive_index": 1.51, "principal_refractive_indices": [1.471, 1.479, 1.577], "birefringence": 0.105, "reflectance_below_the_gap": 0.041, "electronic_polarisability_Å3_per_formula_unit": 20.3, "electronic_permittivity_tensor": [[2.49, 0, 0], [0, 2.16, 0], [0, 0, 2.19]], "born_charges_e": [{"site": "K1", "mean": 1.28, "tensor": [[1.34, 0, 0], [0, 1.25, 0.09], [0, 0.03, 1.26]]}, {"site": "K2", "mean": 1.26, "tensor": [[1.25, -0.03, -0.02], [-0.02, 1.3, 0.05], [-0.01, -0.09, 1.23]]}, {"site": "Sb", "mean": 3.47, "tensor": [[4.45, 0, 0], [0, 3.12, -0.3], [0, -0.39, 2.83]]}, {"site": "N1", "mean": 1.93, "tensor": [[2.87, 0, 0], [0, 0.19, -0.29], [0, -0.5, 2.74]]}, {"site": "N2", "mean": 1.93, "tensor": [[2.62, 0.46, 1.13], [0.81, 1.81, -0.61], [0.66, -0.88, 1.36]]}, {"site": "O1", "mean": -1.03, "tensor": [[-0.79, 0, 0], [0, -0.45, 0.15], [0, 0.35, -1.86]]}, {"site": "O2", "mean": -1.08, "tensor": [[-1.68, 0.15, -0.52], [0.08, -0.51, 0.03], [-0.53, 0.03, -1.04]]}, {"site": "O3", "mean": -1.11, "tensor": [[-1.69, -0.72, -0.24], [-0.72, -1.08, 0.01], [-0.08, 0.1, -0.55]]}, {"site": "O4", "mean": -1.19, "tensor": [[-1.99, -0.16, 0.72], [-0.33, -0.69, -0.16], [0.57, -0.22, -0.88]]}, {"site": "O5", "mean": -1.0, "tensor": [[-0.81, -0.08, -0.11], [-0.14, -1.28, 0.58], [-0.08, 0.63, -0.92]]}, {"site": "F1", "mean": -1.0, "tensor": [[-0.76, 0, 0], [0, -0.76, -0.46], [0, -0.25, -1.5]]}, {"site": "F2", "mean": -1.14, "tensor": [[-1.25, 0.52, -0.46], [0.51, -1.22, 0.43], [-0.27, 0.33, -0.94]]}]}, "ground_state": {"method": "r²SCAN", "program": "dft", "energy_above_hull_meV_per_atom": 52, "magnetic_order": "none"}, "notes_on_the_results": {"notes": ["The structure's stability wasn't tested in HSE06. In r²SCAN a vibration at Γ is imaginary, at 45i cm⁻¹."]}, "run_times": {"this_property": ["HSE06 single point (38 atoms, 8 k-points): 50 s on 16 vCPUs (Intel Xeon).", "HSE06 DFPT permittivity and Born charges with their ground state (38 atoms, 8 k-points, further k-points of its own for the field's response): 3.2 min on 32 vCPUs (Intel Xeon).", "Together these used 1.9 vCPU-hours."]}}